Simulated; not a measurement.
{"formula": "Sr2Pt(OH)8", "space_group": "P2_1/c", "property": "point defect", "of": {"defect": "H vacancy", "site": ["H", "4e", 0.3643, 0.7396, 0.0751]}, "method": {"name": "r²SCAN supercell at one k-point, searched from several starting structures in PBEsol, corrected for its size, and set against HSE06's band edges", "program": "VASP 6.6.1, with our DFT code for the band edges and the permittivity, and pydefect 0.10.1 for the correction"}, "notes": ["The band edges are HSE06's, by our DFT code, 4.6 eV apart. Aligned by the mean electrostatic potential, HSE06's valence-band top lies 1.00 eV below r²SCAN's, and its conduction-band bottom 0.54 eV above r²SCAN's, whose gap is 3.03 eV with the supercell's settings. These values leave out spin–orbit coupling, which narrows the ground state's gap by 0.02 eV. Unless it is said below, a deep level stays put while those edges move, so its depth changes by that edge's shift.", "The remaining notes are on the crystal's structure and ground state.", "In our tests on compounds of Rh, Ir, Pd, Pt or Au with oxygen or a halogen, the gap in r²SCAN was typically 30 to 50% narrower than HSE06's, which may itself be too wide."], "caution": "Some of these results are doubtful; see the notes after them.", "structure": {"cell": {"a": 5.973, "b": 11.013, "c": 5.987, "beta": 113.07}, "sites": [["Sr", "4e", 0.2726, 0.1277, 0.6049], ["Pt", "2a", 0, 0, 0], ["O", "4e", 0.0173, 0.1691, 0.8747], ["O", "4e", 0.118, 0.5616, 0.2478], ["O", "4e", 0.3471, 0.0263, 0.2354], ["O", "4e", 0.4423, 0.7298, 0.4725], ["H", "4e", 0.1471, 0.6924, 0.734], ["H", "4e", 0.2398, 0.6253, 0.3354], ["H", "4e", 0.3643, 0.7396, 0.0751], ["H", "4e", 0.4106, 0.0872, 0.1586]], "relaxed_in": "r²SCAN", "starting_structure": "a calculated one from the Materials Project"}, "values": {"stable_charges": null, "transition_levels": null, "formation_energy_with_fermi_level_at_valence_band_top_eV": null, "formation_energy_with_fermi_level_in_mid_gap_eV": null}, "ground_state": {"method": "r²SCAN", "program": "our DFT code", "energy_above_hull_meV_per_atom": 0, "magnetic_order": "none"}, "notes_on_the_results": {"notes": ["Charges from +1 to −1 were calculated, in a supercell of 114 atoms whose images lie 10.0 Å apart. There, at one mean-value k-point, away from Γ, VASP relaxed six defect structures with PBEsol, and then, with r²SCAN, the best at each charge that the defect held. A relaxation stops, often at its first step in the second functional, once it is predicted to gain under 4 meV more in the first or 8 meV in the second, and that gain is counted. One that runs out of steps may have up to 50 meV left. The size correction (after Kumagai and Oba) uses a static permittivity of 6.8 to 9.0 by axis. Of two sites it is on the one that is lowest at a charge of −1, by 0.25 eV in PBEsol. Its other charges were started only there, and on another site its levels may differ. Of the four sites that H has, only three were calculated.", "The defect's levels aren't settled, since at a charge of +1 and 0 a run didn't finish or didn't settle.", "The study goes on without counting those runs of the defect, so none of the numbers below is settled. That leaves no calculated state at a charge of +1, though one there may be stable. It may lie far lower, so any formation energy below may be far too high, and any charge beyond those that were calculated is a guess. As the Fermi level rises through the gap, the defect's charge goes from 0 to −1. (0/−1) lies 1.81 eV above the valence-band top and 2.77 eV below the conduction-band bottom: its hole traps itself on and around one Pt (one with 6 O neighbours). That comes from the closed shell's own orbital, counted from the band edge, which avoids the self-interaction that spreads such a carrier. This level moves with that edge, so HSE06's shift is no part of its depth.", "At a charge of −1, its nearest O (at first 0.97 Å away) moves about 0.4 Å outwards. At a charge of 0 the defect has the trapped hole. 45% of its orbital is on one Pt, with 40% on one O nearby. The Pt's 6 bonds to O, of 1.98 to 2.09 Å, shorten by between 0.01 and 0.09 Å.", "Formation energy, not settled: 0.54 eV with the Fermi level in mid-gap (1.02 eV at the valence-band top and −1.75 eV at the conduction-band bottom), under the conditions of growth that favour the defect most, with a chemical potential, counted from the element at 0 K, of −1.14 eV for H, in equilibrium with O₂ gas at 1000 K and 1 bar, solid Sr(OH)₂ from the Materials Project and solid SrPt₂O₄ (structure by analogy). Under the conditions that favour it least, it costs 0.20 eV more. Where the energy is below zero, the defect would form until it had moved the Fermi level.", "At a charge of 0 the defect can capture an electron from the conduction-band bottom, which frees 2.77 eV. Its luminescence isn't settled, since its levels aren't, so these numbers are only for information. The atoms then move, by 2.0 amu^½ Å in mass-weighted distance, and give 0.82 eV to phonons, so the emission peaks at 1.95 eV. Of that relaxation, 0.34 eV is the correction for the cell's size, mostly for the ions' polarisation beyond it. The motion and its forces are only those within the cell. By the forces that set off that motion, the phonons' mean energy is 116 meV, and so the Huang–Rhys factor is 7.1. That makes the band 0.73 eV wide at half its height in the cold, and 0.74 eV at 300 K. The two states' parabolas cross 1.2 eV up, which is the classical barrier to capture without light. Any error in HSE06's gap passes into these energies.", "At a charge of +1 and 0 at least one starting structure didn't settle, or rearranged the whole cell, and is left out. It didn't settle on every site, so a lower one may have been missed."], "on_the_method": {"known_error": "This sort of defect wasn't checked systematically, but donors' levels deeper than 0.1 eV were 0.4 eV from measured ones on average, and anion vacancies' 0.6 eV; formation energies were 0.5 eV off for Schottky and Frenkel pairs, nearly all in halides, and a like calculation of neutral oxygen vacancies was 0.8 eV off."}}, "run_times": {"this_property": ["Our DFT code, r²SCAN single point (38 atoms, 24 k-points): 15 s on 4 vCPUs (Intel Xeon).", "Our DFT code, HSE06 single point with band energies (38 atoms, 18 k-points, bands at 4 k-points): 2.6 min on 16 vCPUs (Intel Xeon).", "Our DFT code, r²SCAN single point with band energies (38 atoms, 60 k-points, bands at 4 k-points): 21 s on 16 vCPUs (Intel Xeon).", "Our DFT code, r²SCAN DFPT Γ-point phonons, permittivity and Born charges with their ground state (38 atoms, 24 k-points, further k-points of its own for the field's response): 82 s on 16 vCPUs (Intel Xeon).", "pydefect, finite-size charge corrections, 8 runs: 2 to 3 s each on 4 vCPUs, summing to 19 s.", "Its runs, timed or not, include those on the perfect crystal, and any on an element, but not those behind its hull of competing phases."]}}